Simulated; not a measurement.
{"material": "amorphous Zr₅₁Ga₂₆W₂₃ oxide", "family": "optical oxide films and glasses", "design": {"base": "Zr", "second": "Ga", "second_percent": 26, "third": "W", "third_percent": 23, "fourth": null, "fourth_percent": 0}, "nominal_atomic_percent": {"Ga": 8.39, "O": 67.74, "W": 7.42, "Zr": 16.45}, "method": "One cell of this glass, which learned potentials quenched from the melt and DFT then relaxed. One cell's values scatter about the glass's. Springs kept the hot anions from pairing. So fast a quench leaves more disorder than a real glass has, and the composition may really crystallise or unmix. VASP then calculated the cells in r²SCAN+rVV10 at one k-point, without spin. A cell counts as relaxed if no force is over 0.15 eV/Å. A learned potential proposes how the ions follow a strain or a field, and directions in which it slides are pinned. That can leave one cell's modulus a fifth too high. The moduli are Voigt's averages, an upper bound. Neighbours are counted within 1.32 times the cation's usual distance to its three nearest anions, and their means are over the cations. The mean bond length averages each kind of bond's median. The formation energy is from the elements' crystals and molecules, whose runs had their own cutoff and k-meshes, with no correction. The electrons' responses are plain r²SCAN's. The spectrum is of independent electrons on a finer mesh, with the empty bands raised by HSE06's shift. Tauc's line is fitted where α is 30,000 to 200,000 per cm, and no gap is given where it ends well below the cells' lowest transitions. The index is at 633 nm, from ε∞ in a finite field, with that spectrum's dispersion.", "check_against_measurements": {"summary": "Against measurements on dense films and bulk glasses of oxides and oxynitrides, this method's mean error, and its root-mean-square error in a change, were: density 1% low and 5% (45 cases); Young's modulus 18% low and 21% (29 cases); index 1% high and 3% (34 cases); dielectric constant κ 3% low and 37% (76 cases); Tauc gap 13% low and 23% (31 cases, and 1 with no value). Over amorphous materials of all sorts, they were 1% high and 2% for 50 bond lengths, and 1% high and 13% for 53 coordination numbers. No formation energy or thermal conductivity was compared.", "properties": {"density": {"bar": "met", "least_change_taken_as_resolved": "12%"}, "Young's modulus": {"bar": "missed, with an error in a change of 21% (23% among films), against a bar of 11% and 64% for predicting no change", "least_change_taken_as_resolved": "26%"}, "refractive index": {"bar": "missed, with an error in a change of 4.1% among films, against a bar of 3.5% and 19% for predicting no change", "least_change_taken_as_resolved": "7%"}, "dielectric constant κ": {"bar": "missed, with an error in a change of 37% (45% among films), against a bar of 15% and 90% for predicting no change", "least_change_taken_as_resolved": "57%"}, "Tauc gap": {"bar": "missed, with an error in a change of 23%, against a bar of 9% and 39% for predicting no change", "least_change_taken_as_resolved": "26%"}, "mean bond length": {"bar": "missed, with an error in a change of 2.7% among films, against a bar of 2% and 22% for predicting no change", "least_change_taken_as_resolved": "4%"}, "mean coordination number": {"bar": "missed, with an error in a change of 13% (15% among films), against a bar of 10% and 69% for predicting no change", "least_change_taken_as_resolved": "17%"}}}, "known_limit": "In the comparison with measurements, five of nine films with much La or Zr had a calculated κ of 1.6 to 1.8 times the measured one, though two of LaLuO₃ had a third too little. So a rise in κ that comes from adding either may not be real.", "atoms_in_the_cell": {"Ga": 8, "O": 65, "W": 7, "Zr": 16}, "density_g_per_cm3": 5.906, "youngs_modulus_gpa": 86.562, "mean_coordination": 5.871, "mean_bond_length_angstrom": 2.041, "formation_energy_ev_per_atom": -2.884, "static_dielectric_constant": 21.048, "refractive_index": 2.128, "tauc_gap_ev": 3.953, "bulk_modulus_gpa": 83.633, "shear_modulus_gpa": 32.604, "electronic_dielectric_constant": 4.33, "hse06_gap_between_levels_at_gamma_ev": 3.727, "failures": [], "structure_from_the_learned_potential": {"cubic_cell_side_angstrom": 10.773, "positions_angstrom": {"Ga": [[9.364, 8.156, 8.056], [4.064, 0.071, 8.734], [5.339, 8.34, 1.111], [0.754, 5.847, 1.666], [2.997, 10.652, 5.817], [1.195, 7.192, 9.701], [5.652, 2.472, 9.536], [6.439, 8.786, 9.031]], "O": [[8.909, 3.606, 6.445], [9.414, 9.896, 7.618], [8.692, 7.448, 3.094], [2.538, 6.749, 5.818], [6.456, 7.398, 5.252], [2.627, 3.777, 2.11], [0.434, 3.156, 5.054], [4.221, 5.332, 1.072], [1.119, 0.537, 0.472], [9.776, 0.252, 9.996], [3.65, 8.632, 1.822], [6.127, 9.965, 1.469], [5.895, 3.835, 6.669], [4.615, 1.75, 8.076], [2.696, 7.257, 8.633], [0.758, 1.477, 8.501], [5.067, 9.452, 8.049], [3.663, 1.491, 5.234], [9.166, 9.674, 1.603], [0.817, 8.095, 4.528], [9.084, 2.348, 0.296], [10.613, 4.496, 2.35], [4.02, 4.492, 9.094], [7.997, 4.147, 2.456], [2.666, 10.335, 7.628], [9.692, 10.421, 4.239], [1.548, 5.7, 10.766], [7.761, 9.111, 10.273], [1.447, 9.433, 2.54], [6.315, 0.847, 10.226], [3.773, 10.502, 10.558], [1.192, 2.946, 0.029], [3.667, 9.073, 5.247], [10.159, 1.359, 6.405], [4.482, 6.783, 3.539], [0.628, 5.356, 7.334], [8.002, 5.381, 4.806], [7.391, 2.63, 8.58], [6.722, 7.22, 1.577], [5.743, 4.729, 3.156], [6.35, 3.983, 10.503], [7.416, 5.342, 8.586], [1.676, 8.785, 10.6], [7.111, 1.522, 1.92], [0.026, 5.772, 4.759], [6.862, 2.679, 4.663], [5.37, 7.636, 10.127], [3.572, 4.011, 4.441], [10.149, 7.569, 9.609], [3.293, 0.55, 2.209], [8.775, 5.72, 0.29], [0.733, 8.331, 7.165], [4.913, 2.434, 2.647], [1.016, 1.402, 3.244], [10.018, 3.362, 8.996], [7.285, 0.997, 6.446], [9.427, 6.97, 6.593], [2.259, 3.296, 7.231], [7.525, 7.904, 7.907], [9.193, 2.199, 3.764], [2.223, 6.199, 2.859], [5.264, 6.504, 7.528], [10.675, 7.46, 1.541], [4.164, 2.387, 10.761], [1.218, 0.065, 5.462]], "W": [[2.241, 10.02, 0.946], [0.645, 6.724, 6.153], [10.654, 1.88, 10.133], [3.868, 5.152, 2.887], [7.379, 2.674, 6.762], [6.73, 2.998, 2.968], [10.501, 1.231, 4.533]], "Zr": [[0.407, 10.498, 7.355], [6.893, 6.553, 3.553], [3.779, 7.806, 7.177], [2.866, 2.205, 3.358], [5.544, 5.7, 9.435], [5.074, 0.878, 1.194], [2.927, 4.013, 10.736], [10.203, 8.729, 3.183], [0.274, 3.215, 7.13], [2.725, 8.077, 3.702], [8.729, 7.648, 0.758], [9.651, 4.274, 3.988], [8.34, 4.156, 10.052], [7.39, 6.296, 6.627], [8.098, 0.16, 0.463], [3.977, 3.076, 6.499]]}}, "structure_relaxed_by_dft": {"cubic_cell_side_angstrom": 10.69, "positions_angstrom": {"Ga": [[9.19, 8.06, 7.816], [4.117, 0.045, 8.678], [5.291, 8.18, 0.999], [0.278, 5.636, 1.306], [2.614, 10.658, 5.936], [1.154, 6.963, 9.326], [5.586, 2.466, 9.519], [6.416, 8.71, 8.791]], "O": [[8.671, 4.093, 6.522], [9.361, 9.81, 7.394], [8.411, 7.611, 2.829], [2.581, 6.759, 5.755], [6.286, 7.093, 5.222], [2.779, 3.63, 2.11], [0.095, 2.754, 5.498], [4.163, 5.377, 0.973], [1.184, 0.601, 0.44], [9.9, 0.205, 9.71], [3.546, 8.473, 1.652], [6.154, 9.725, 1.485], [6.073, 4.138, 6.492], [4.391, 1.809, 8.196], [2.854, 7.231, 8.609], [0.787, 1.669, 8.342], [5.115, 9.462, 7.774], [3.363, 1.55, 5.366], [9.183, 9.621, 1.387], [0.669, 7.786, 4.431], [9.063, 2.159, 0.228], [10.672, 4.596, 2.725], [4.216, 4.324, 9.074], [8.055, 3.944, 1.932], [2.617, 10.206, 7.743], [9.49, 10.171, 4.301], [1.512, 5.62, 10.618], [7.76, 9.067, 9.994], [1.411, 9.297, 2.475], [6.217, 0.728, 10.076], [3.769, 10.332, 10.491], [1.18, 3.026, 0.132], [3.344, 9.169, 5.144], [8.752, 1.411, 6.08], [4.552, 6.809, 3.336], [0.736, 5.771, 7.782], [8.073, 5.435, 4.45], [7.321, 2.548, 8.43], [6.673, 6.846, 1.123], [5.765, 4.65, 2.936], [6.341, 3.83, 10.609], [7.435, 5.42, 8.902], [1.509, 8.824, 10.265], [7.103, 1.442, 1.782], [0.33, 5.12, 5.411], [7.415, 2.92, 4.404], [5.227, 7.754, 9.894], [3.685, 4.035, 4.417], [10.014, 7.605, 9.431], [3.285, 0.421, 2.214], [9.265, 5.603, 0.361], [0.833, 8.276, 7.247], [5.027, 2.165, 2.866], [1.178, 1.079, 3.703], [9.977, 3.471, 9.018], [5.936, 1.71, 6.153], [9.455, 6.95, 6.321], [2.385, 3.617, 7.101], [7.42, 7.72, 7.661], [9.495, 2.074, 3.427], [2.229, 6.079, 2.962], [5.278, 6.38, 7.618], [10.588, 7.431, 1.486], [4.168, 2.307, 0.169], [0.768, 0.186, 6.061]], "W": [[2.213, 9.855, 0.842], [0.691, 6.808, 6.096], [0.011, 1.928, 10.006], [3.769, 5.111, 2.881], [7.445, 2.573, 6.604], [6.781, 3.021, 2.762], [10.293, 1.067, 4.688]], "Zr": [[0.411, 10.207, 8.04], [6.803, 6.535, 3.405], [3.891, 7.719, 7.121], [2.958, 2.028, 3.41], [5.557, 5.712, 9.639], [5.085, 0.744, 1.254], [2.997, 3.984, 10.671], [10.061, 8.69, 3.046], [0.451, 3.787, 7.219], [2.739, 8.01, 3.606], [8.703, 7.611, 0.548], [9.577, 4.081, 4.204], [8.311, 4.094, 10.221], [7.254, 5.94, 6.554], [8.082, 0.176, 0.295], [4.222, 3.091, 6.544]]}}, "run_times": ["melt and quench on the learned potential PET-MAD-S 1.6 (with VASP's single points, to correct its pressure), 6 runs (96 to 100 atoms): 4,839 to 6,131 s each on 4 vCPUs (AMD EPYC, Intel Xeon).", "r²SCAN+rVV10 relaxation in VASP, 6 runs (96 to 100 atoms): 817 to 3,937 s each on 16 vCPUs (AMD EPYC).", "r²SCAN response to a field in VASP, 4 runs (96 to 100 atoms): 1,452 to 2,703 s each on 16 vCPUs (AMD EPYC, Intel Xeon).", "r²SCAN response to a field in VASP (again, by damped steps, as the Born charges had missed their sum rule), 2 runs (96 atoms): 2,038 to 3,277 s each on 16 vCPUs (AMD EPYC, Intel Xeon).", "r²SCAN+rVV10 force constants in VASP, 4 runs (96 to 100 atoms): 508 to 1,085 s each on 16 vCPUs (AMD EPYC, Intel Xeon).", "r²SCAN+rVV10 elastic constants in VASP, 6 runs (96 to 100 atoms): 1,430 to 2,156 s each on 16 vCPUs (AMD EPYC, Intel Xeon).", "HSE06 levels in VASP, 4 runs (96 to 100 atoms): 153 to 321 s each on 16 vCPUs (AMD EPYC, Intel Xeon).", "r²SCAN optical spectrum in VASP, 4 runs (96 to 100 atoms): 593 to 1,074 s each on 16 vCPUs (AMD EPYC)."]}